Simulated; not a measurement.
{"formula": "PaNi2H6", "space_group": "P6/mmm", "property": "electric field gradients and quadrupole couplings", "method": {"name": "r²SCAN", "program": "our DFT code", "known_error": "In our tests on 74 crystals, none a known magnet or with a U, 83 quadrupole couplings lay typically 10% from the measured ones, but small ones can be far off, and in four salts with nearly degenerate d orbitals Fe's Mössbauer splittings were mostly 1.6 to 3 times too large."}, "notes": ["The gradients are for atoms at rest. Vzz is the tensor's principal value of largest size. A coupling is the size of eQVzz/h, for the isotope's tabulated quadrupole moment Q (Stone, IAEA, INDC(NDS)-0833, 2021).", "Spin–orbit coupling is left out, which can move the gradients at and beside Pa. In our tests it moved some heavy elements' by next to nothing, and Bi's in Bi₂Se₃ by over half.", "The gradient at Ni is less sure than the known error says. In our repeats of gradients over 0.3 × 10²¹ V/m² that passed our other checks, our DFT code's and VASP's sizes differed by over a quarter at 17 of 48 sites of Ni and 12 of 44 of Ir, against 4% of all others.", "The gradients are those of the magnetic state, whose order, uneven filling of the orbitals or slight distortion can give a site a gradient or an asymmetry that the structure's symmetry forbids. Where it makes a site's atoms differ, the largest is given. An NQR line leaves out the hyperfine field of that order, which would split it.", "Our tests had no ²H.", "The remaining notes are on the crystal's structure and ground state.", "Few compounds of Pa have been made, so a missing competing phase is likelier than usual.", "A partly filled 5f shell has several states in r²SCAN, and a calculation can end in one that is up to 0.1 eV per atom above the lowest, with another gap and another ranking of the magnetic orders. In our tests, r²SCAN's volumes for metals with moments on uranium, plutonium or americium ran from 6% too small to 15% too large.", "The ground state's moments on protactinium are the spins alone, without the orbital moments that spin–orbit coupling brings. The real moments on protactinium, and their order, may be quite different, and in many such metals they vanish.", "DFT can miss strong correlation in the 5f bands of protactinium, so the real states at the Fermi level may be quite different.", "r²SCAN can give a metal moments that are too large, or that the real one lacks, and can choose the wrong order."], "caution": "Some of these results are doubtful; see the notes after them.", "structure": {"cell": {"a": 4.356, "c": 4.135}, "sites": [["Pa", "1a", 0, 0, 0], ["Ni", "2d", "1/3", "2/3", 0.5], ["H", "6i", 0.5, 0, 0.2452]], "relaxed_in": "r²SCAN", "starting_structure": "a calculated one from the Alexandria database"}, "values": {"sites": {"Pa": {"Vzz_1e21_V_per_m2": null}, "Ni": {"Vzz_1e21_V_per_m2": 4.2, "asymmetry": 0.0, "isotope": "61Ni", "quadrupole_coupling_size_MHz": 16.5, "highest_NQR_line_MHz": 8.23}, "H": {"Vzz_1e21_V_per_m2": -0.25, "asymmetry": 0.18, "Vzz_axis": "at right angles to c", "isotope": "2H", "quadrupole_coupling_size_MHz": 0.017, "highest_NQR_line_MHz": 0.014}}}, "ground_state": {"method": "r²SCAN", "program": "our DFT code", "energy_above_hull_meV_per_atom": 0, "magnetic_order": "ferromagnetic"}, "notes_on_the_results": {"notes": ["In 10²¹ V/m², Vzz comes out as +0.21 (asymmetry 0.00) at Pa. That isn't given as a value, since the f shell may be partly filled, and this calculation can't be relied on for which of its orbitals are filled.", "At Ni, a coarser mesh of k-points may change the gradient by up to a quarter, or by 0.04 × 10²¹ V/m² where it is small.", "The remaining notes are on the crystal's structure and ground state.", "Spin–orbit coupling takes the ground state's density of states at the Fermi level from 0.22 to 0.27 per eV per atom."]}, "run_times": {"this_property": ["Our DFT code, r²SCAN single point with electric field gradients, 2 runs (9 atoms, spin-polarised): 48 s (7,220 k-points) and 50 s (15×15×15 k-mesh) on 16 vCPUs."]}}